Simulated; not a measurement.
{"formula": "Ca4RhGa", "space_group": "C2/c", "property": "relaxed structure and formation energy", "method": {"name": "r²SCAN", "program": "dft", "known_error": "On alloys and other crystals with few anions or none in our tests, it missed measured formation enthalpies by 0.05 eV per atom and volumes by 1.5% on average. Its competing phases and elements may have used any of our builds. Put on one zero, their energies agreed within 0.13 meV per atom in nine of ten, but about one magnetic run in fifty ended in another state."}, "notes": ["A learned potential took the relaxation's first steps, and DFT finished it. No distortion of lower symmetry was looked for, except any that an order of spins or orbitals brings, so the crystal may be unstable against one.", "The hull is built from a list of measured and predicted phases of these elements, in the same method. Most of those were relaxed by a learned potential and then loosely by DFT, which in a few left the potential's cell as it was.", "In our tests the cohesive energies of 22 transition metals missed by 0.4 eV per atom on average, and a compound carries its elements' errors in proportion.", "The states at the Fermi level are averaged over about 0.1 eV.", "A label such as Ca1 counts that element's sites, in the structure's order.", "The formation energy is relative to fcc Ca, fcc Rh and α-Ga.", "Our list of phases has no other structure of this formula, so none was compared."], "structure": {"cell": {"a": 9.159, "b": 13.578, "c": 6.241, "beta": 117.63}, "sites": [["Ca", "8f", 0.1186, 0.1713, 0.0782], ["Ca", "8f", 0.2096, 0.4359, 0.3014], ["Rh", "4e", 0, 0.0027, 0.25], ["Ga", "4e", 0, 0.6351, 0.25]], "relaxed_in": "r²SCAN", "before_relaxation": {"source": "a calculated one from the Alexandria database", "space_group": "C2/c", "cell": {"a": 9.18, "b": 13.597, "c": 6.25, "beta": 117.06}, "sites": [["Ca", "8f", 0.1177, 0.1715, 0.0765], ["Ca", "8f", 0.2102, 0.4343, 0.3064], ["Rh", "4e", 0, 0.0022, 0.25], ["Ga", "4e", 0, 0.6337, 0.25]]}}, "values": {"formation_energy_eV_per_atom": -0.377, "energy_above_hull_meV_per_atom": 29, "cohesive_energy_eV_per_atom": 3.15, "band_gap_eV": 0.0, "states_at_fermi_level_per_eV_per_atom": 0.37, "unenhanced_sommerfeld_coefficient_mJ_per_K2_per_mol_of_atoms": 0.88, "density_g_per_cm3": 3.22, "volume_Å3_per_atom": 28.65, "magnetic_order": "none", "dimensions_of_bonding": 3, "is_polar": false, "nearest_neighbours_Å": {"Ca–Rh": 2.94, "Ca–Ga": 3.18}, "neighbours": {"Ca1": "2 Rh at 2.94 and 2.98 Å, 2 Ga at 3.18 and 3.20 Å and 8 Ca at 3.49 to 3.80 Å", "Ca2": "2 Rh at 2.95 and 2.96 Å, 2 Ga at 3.21 and 3.25 Å and 8 Ca at 3.49 to 3.80 Å", "Rh": "8 Ca at 2.94 to 2.98 Å and 2 Rh at 3.12 Å", "Ga": "8 Ca at 3.18 to 3.25 Å"}, "lowest_mixture_of_other_formulas": [{"formula": "Ca5Rh", "space_group": "Pnma", "share_of_atoms": 0.413, "formation_energy_eV_per_atom": -0.215, "structure_is_from": "the Materials Project"}, {"formula": "Ca3Rh2Ga2", "space_group": "Pbcm", "share_of_atoms": 0.342, "formation_energy_eV_per_atom": -0.666, "structure_is_from": "Alexandria"}, {"formula": "Ca28Ga11", "space_group": "Imm2", "share_of_atoms": 0.244, "formation_energy_eV_per_atom": -0.362, "structure_is_from": "the Materials Project"}], "energy_above_that_mixture_meV_per_atom": 29}, "notes_on_the_results": {"notes": ["No lower state came from starting with parallel or opposed spins."]}, "run_times": {"relaxation_and_ground_state": ["The learned potential PET-MAD, first guess at the structure, which DFT may not use (12 atoms): 12 s on 4 vCPUs (AMD EPYC).", "r²SCAN single point, 3 runs (12 atoms): from 15 s (96 k-points, light settings) to 71 s (36 k-points, spin-polarised) on 4 vCPUs (AMD EPYC), summing to 1.8 min.", "r²SCAN single point, 8 runs: from 13 s (12 atoms, 96 k-points, spin-polarised, light settings) to 60 s (24 atoms, 64 k-points, spin-polarised, light settings) on 16 vCPUs (AMD EPYC), summing to 4.4 min.", "r²SCAN relaxation (12 atoms, 120 k-points, 5 steps): 17 s on 16 vCPUs (AMD EPYC).", "r²SCAN single point with band energies (12 atoms, 175 k-points, bands at 219 k-points): 23 s on 16 vCPUs (AMD EPYC).", "Together these used 89 vCPU-minutes."]}}